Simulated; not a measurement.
{"formula": "Cu2Au2Ga", "space_group": "C2/c", "property": "plasma frequency and Fermi velocity", "method": {"name": "r²SCAN", "program": "The DFT code and BoltzTraP2 26.3.1", "known_error": "In our tests on 28 metals, its plasma frequencies missed the measured ones by 13% in the median and were mostly too high, most of all in the magnets Fe and FeSn, at 1.7 and 2.6 times the measured."}, "notes": ["BoltzTraP2 interpolated the bands from 2921 irreducible k-points. The sums over the Fermi surface are at 300 K, without spin–orbit coupling. The plasma frequency is Drude's, unscreened. All electrons are taken to have one mean free path λ, which isn't calculated. Correlations that make electrons heavier are left out."], "structure": {"cell": {"a": 9.319, "b": 4.921, "c": 6.9, "beta": 112.37}, "sites": [["Cu", "8f", 0.1024, 0.1426, 0.4538], ["Au", "8f", 0.1808, 0.3657, 0.1496], ["Ga", "4e", 0, 0.7065, 0.25]], "relaxed_in": "r²SCAN", "starting_structure": "a calculated one from the Alexandria database"}, "values": {"plasma_frequency_eV": 6.49, "rms_fermi_velocity_1e5_m_per_s": 9.36, "resistivity_times_mean_free_path_1e-16_ohm_m2": 11.7, "lowest_plasma_frequency_eV": 6.02, "highest_plasma_frequency_eV": 7.22, "resistivity_times_mean_free_path_along_best_axis_1e-16_ohm_m2": 9.92, "resistivity_times_mean_free_path_along_worst_axis_1e-16_ohm_m2": 13.2}, "ground_state": {"method": "r²SCAN", "program": "dft", "energy_above_hull_meV_per_atom": 21, "magnetic_order": "none"}, "notes_on_the_results": {"notes": ["The plasma frequency is 7.22 eV at 3° from the normal to the bc plane, 6.16 at 3° from c and 6.02 along b, with a root mean square of 6.49. On their own k-mesh, these sums have 0.27 states per eV and atom at the Fermi level.", "The resistivity times λ is 9.92 × 10⁻¹⁶ Ω m² at 6° from the normal to the bc plane, 12.5 at 6° from c and 13.2 along b, with a harmonic mean of 11.7."]}, "run_times": {"this_property": ["r²SCAN single point with band energies, 10 runs (10 atoms, 320 k-points): from 14 s (bands at 152 k-points) to 28 s (bands at 974 k-points) on 16 vCPUs (AMD EPYC), summing to 3.6 min.", "BoltzTraP2, band interpolation and Boltzmann transport, 4 runs (10 atoms, 6 bands): from 14 s (152 irreducible k-points) to 61 s (2,921 irreducible k-points) on 4 vCPUs (AMD EPYC), summing to 1.8 min.", "Together these used 65 vCPU-minutes."]}}